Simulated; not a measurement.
{"formula": "EuAlTeO6", "space_group": "P312", "property": "refractive index and optical absorption", "method": {"name": "r²SCAN by independent particles, moved to HSE06's gap, without excitons, local fields, phonons or spin–orbit coupling", "program": "dft", "known_error": "We have no test on magnets, and in our tests on 54 other crystals with direct gaps over 1.2 eV, it missed the refractive index measured below the gap by 3% on average."}, "notes": ["Spin–orbit coupling, which is left out, splits a partly filled f shell, and may change the gap and this spectrum markedly.", "The onsets share the error of HSE06's gap. We have no test on trivalent europium, whose empty 4f level may set the gap, and in our tests on three chalcogenides of divalent europium, whose gaps start from 4f levels, HSE06 was 1 to 1.5 eV narrower than the measured gap.", "The remaining notes are on the crystal's structure and ground state.", "r²SCAN puts Eu's filled 4f levels too high, which narrows the gap of a compound of divalent Eu or closes it, and its volume can be 5% too small. It also binds trivalent Eu too weakly, by about 0.6 eV for each Eu atom beyond its usual error, in our test against measurement.", "Beside the open 4f shell of trivalent Ce, Eu or Yb, the gap in r²SCAN usually opens at the 4f levels, and was 4 to 8 times too narrow in our tests on five oxides.", "r²SCAN can choose the wrong magnetic order, or give one to a crystal that really has none."], "caution": "Some of these results are doubtful; see the notes after them.", "values": {"refractive_index_at_long_wavelengths": 1.84, "electronic_permittivity": 3.4, "refractive_index_at_589_nm": 1.89, "refractive_index_at_589_nm_by_polarisation": {"across c": 1.88, "along c": 1.9}, "birefringence_at_long_wavelengths": 0.025, "birefringence_at_589_nm": 0.041, "abbe_number": 21, "onset_of_direct_absorption_at_1_per_μm_eV": 3.37, "onset_above_band_gap_eV": 0.01, "onset_of_direct_absorption_at_10_per_μm_eV": 3.44, "direct_absorption_at_589_nm_per_μm": 0, "efficiency_of_an_ideal_solar_cell_0.5_μm_thick_by_direct_absorption_percent": 1.8}, "structure": {"cell": {"a": 5.038, "c": 5.022}, "sites": [["Eu", "1a", 0, 0, 0], ["Al", "1d", "1/3", "2/3", 0.5], ["Te", "1f", "2/3", "1/3", 0.5], ["O", "6l", 0.002, 0.3706, 0.7113]], "relaxed_in": "r²SCAN", "starting_structure": "a calculated one from the Alexandria database"}, "ground_state": {"method": "r²SCAN", "program": "dft", "energy_above_hull_meV_per_atom": 0, "magnetic_order": "ferromagnetic", "kind_of_order_is_decided_in_this_method": false}, "notes_on_the_results": {"notes": ["Every transition is moved up by 2.71 eV, which makes the least direct gap 3.36 eV, as in HSE06. That is also its band gap.", "The transition across r²SCAN's least direct gap, at M, is forbidden or nearly so: its Kane energy 2|p|²/m is under 0.01 eV. No transition at that point up to 3.0 eV higher has a mean Kane energy of 1 eV. But absorption is strong just above that gap, so the transition across the least direct gap doesn't describe the edge.", "The polarisations' onsets lie close together: their spread, from where one reaches 1 per μm to where all do, is 0.01 eV.", "Up to 10 eV, the mean ε₂, smoothed by 0.1 eV, has peaks of 1.7 at 3.5 eV, 0.83 at 4.3 eV, 1.1 at 5.3 eV and 2.0 at 8.7 eV.", "The shift exceeds the gap that it corrects, so the strength of the absorption near the edge is uncertain. Where that absorption is strong, the index is uncertain too, even at long wavelengths. In a magnet one shift for all transitions is crude, and those within an ion's own shell, which colour many such crystals, are missing. Its magnetic order, with its orbitals, has less symmetry than the given structure, and so adds to any difference between polarisations. Domains, or warmth, would average that part out. If p, d or f levels of Te form a band edge, spin–orbit coupling mixes them, which can brighten a weak or forbidden transition, though not one that parity forbids. r²SCAN misplaces the f levels of Eu, so the transitions from or to them are unreliable.", "The order of its spins splits polarisations that the given structure makes alike, so the spread of the onsets is unsure, and the birefringence may owe something to that order.", "The remaining notes are on the crystal's structure and ground state.", "Its Eu has a moment of about 6 μB, which marks it as trivalent, or nearly so. The real trivalent ion has no moment in its ground state, since its orbital moment, which is left out here, cancels its spin. r²SCAN also puts its one empty majority-spin 4f level at or just above the Fermi level, which closes any real gap or makes it far too narrow.", "The magnetic order is undecided, since the lowest states are too close to rank with confidence.", "A distortion to a lower symmetry strains the crystal by up to 0.7% and shifts atoms by up to 0.01 Å, which is averaged out in the structure that is given."]}, "run_times": {"this_property": ["HSE06 single point with band energies (9 atoms, 4×4×4 k-mesh, bands at 6 k-points, spin-polarised): 35 s on 16 vCPUs (AMD EPYC).", "r²SCAN single point with independent-particle optics (9 atoms, 360 k-points, 180-point k-mesh for the optics, 77 bands, k·p interpolation between the k-points, spin-polarised): 43 s on 16 vCPUs (AMD EPYC).", "r²SCAN single point with independent-particle optics (9 atoms, 360 k-points, 1 k-point for the optics, 24 empty bands, spin-polarised): 74 s on 16 vCPUs (AMD EPYC).", "Together these used 41 vCPU-minutes."]}}